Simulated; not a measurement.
{"formula": "K3Sc(PO4)2", "space_group": "P-3", "property": "elastic stiffness", "method": {"name": "r²SCAN, from the stresses under strains of about 1% with the atoms relaxed, at 0 K", "program": "dft", "known_error": "In our tests of r²SCAN on semiconductors and insulators without moments, the bulk modulus was typically 6% from the measured one (167 crystals), and the shear modulus 4%, mostly too high (57)."}, "notes": ["The constants are the independent ones, in Voigt's notation, with x along a and y in the plane of a and b.", "The first three moduli are a polycrystal's, as Hill's means of Reuss's and Voigt's bounds, and they give the sound speeds and the Debye temperature. The hydrostatic bulk modulus is a single crystal's, in the limit of zero pressure. The minimum conductivity is Cahill's estimate of what vibrations alone would carry in the same solid fully disordered, at high temperature, and isn't the crystal's.", "An elastically stable crystal can still have unstable vibrations.", "The remaining notes are on the crystal's structure and ground state.", "The gap in r²SCAN is typically 20 to 30% too narrow, by our tests."], "structure": {"cell": {"a": 9.456, "c": 7.57}, "sites": [["K", "1a", 0, 0, 0], ["K", "2d", "1/3", "2/3", 0.0074], ["K", "6g", 0.0018, 0.3345, 0.2561], ["Sc", "1b", 0, 0, 0.5], ["Sc", "2d", "1/3", "2/3", 0.5321], ["P", "6g", 0.0119, 0.672, 0.273], ["O", "6g", 0.0069, 0.1832, 0.6603], ["O", "6g", 0.0657, 0.6996, 0.082], ["O", "6g", 0.1444, 0.6624, 0.3861], ["O", "6g", 0.1535, 0.4878, 0.7017]], "relaxed_in": "r²SCAN", "starting_structure": "a measured one from the Crystallography Open Database"}, "values": {"bulk_modulus_GPa": 65.9, "shear_modulus_GPa": 33.9, "young_modulus_GPa": 86.8, "poisson_ratio": 0.28, "elastically_stable": true, "elastic_constants_GPa": {"C11": 160, "C12": 52.0, "C13": 39.6, "C33": 68.0, "C44": 23.8, "C14": 0.6, "C15": 7.5}, "density_g_per_cm3": 2.99, "hydrostatic_bulk_modulus_GPa": 59.5, "bulk_modulus_bounds_GPa": [59.5, 72.3], "shear_modulus_bounds_GPa": [30.3, 37.5], "universal_anisotropy_index": 1.4, "bulk_over_shear_modulus": 1.95, "young_moduli_along_x_y_z_GPa": [127, 127, 53.2], "linear_compressibilities_along_x_y_z_per_TPa": [2.51, 2.51, 11.8], "longitudinal_sound_speed_km_per_s": 6.09, "transverse_sound_speed_km_per_s": 3.36, "mean_sound_speed_km_per_s": 3.75, "debye_temperature_K": 464, "minimum_lattice_thermal_conductivity_W_per_m_K": 1.2}, "ground_state": {"method": "r²SCAN", "program": "dft", "energy_above_hull_meV_per_atom": 0, "magnetic_order": "none"}, "run_times": {"this_property": ["r²SCAN relaxation in a fixed cell for the elastic constants, 5 runs (42 atoms, 36 k-points): from 18 s (2 steps) to 81 s (6 steps) on 16 vCPUs, summing to 4.8 min."]}}